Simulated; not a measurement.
{"molecule": "Hf(OMe)4(PH3)", "what": "The cross section and rate for the ionisation of tetramethoxo(phosphine)hafnium by electrons, with its polarisability, in the gas", "formula": "C4H15HfO4P", "ligands": {"OMe": "methoxo", "PH3": "phosphine"}, "about": "Each species is calculated as one molecule in vacuum, in its lowest form found. Molecules are chosen to fill series, and some have never been made.", "series": ["The ions of Hf(PH3)X4, in the gas", "The ions of Hf(OMe)4L (L neutral), in the gas"], "method": {"structure": "The lowest form found of the neutral, a singlet, from starts that the learned potential OrbMol-v2 proposed. It was relaxed in ωB97X-D3(BJ), in PySCF.", "cross_section": "The binary-encounter-Bethe (BEB) model of Kim and Rudd (Phys. Rev. A 50, 3954), a formula with no fitted constant, on the binding and kinetic energies of Hartree–Fock orbitals from PySCF 2.15.1. Those are in def2-TZVP. The level with the largest share (88%) of the orbital that ωB97X-D3(BJ)'s ion lacks is moved to ωB97M-V's vertical ionisation energy, as is any that lies above that, and the others keep Hartree–Fock's energies, which are often too deep. The rates depend strongly on those levels, so they're rougher than the peak. It's the total over all the ions that a collision gives, but leaves out excitation followed by autoionisation. Orbitals of like energies are listed together. Atoms beyond Ne have that basis uncontracted, and SBKJC core potentials, after Huo and Kim (Chem. Phys. Lett. 319, 576). Ionisation from those cores is left out.", "on_G₀W₀'s_levels": "The same sum, on ωB97X-D3(BJ)'s orbitals in that basis, with their binding energies from PySCF's G₀W₀ (density-fitted, by analytic continuation), and with no level moved. Each estimates a band of the photoelectron spectrum, without spin–orbit coupling, though beyond about 20 eV a real band often breaks up into satellites. Levels that DFT puts deeper than 40 eV only keep DFT's energies, and are marked so. A level's make-up is Löwdin's, in the free atoms' orbitals.", "dipole_and_polarisability": "ωB97M-V without its VV10 term, in PySCF, with all electrons in x2c-TZVPPall and diffuse functions. The polarisability is the electronic part alone, from the dipole in small static fields."}, "checks_against_measurements": ["On 1 measured peak cross section of a transition metal's compound, BEB on Hartree–Fock's levels is off by 0.30 Å² (2.0%), but that is too few to judge. BEB on G₀W₀'s levels is off by 9.7%.", "The rates, and the cross sections away from the peak, aren't checked.", "On 23 measured first photoelectron bands of transition metals' compounds (mostly closed shells), G₀W₀ is off by a mean of 0.25 eV (2.6%) and at most 0.7 eV, which passes the limit of 5% that was set beforehand. Their deeper levels aren't checked.", "On 16 measured polarisabilities (of hydrides, halides, three metallocenes and OsO4), ωB97M-V is off by a mean of 0.31 Å³ (3.6%), which passes the limit of 6% that was set beforehand, as do its trends. It had no case like this one, so this counts as unchecked."], "vertical_ionisation_energy_eV": {"ωB97M-V": 9.3, "PBE0-D3(BJ)": 8.69, "r²SCAN-D4": 8.24, "B2GP-PLYP-D3(BJ)": 9.08}, "Hartree–Fock_orbitals_[binding_eV,kinetic_eV,electrons]": [[10.6, 37.9, 2, "moved to the ionisation energy"], [11.2, 53.9, 6], [11.7, 48.3, 4], [12.2, 45.1, 4], [12.4, 35.4, 2], [14.8, 18.5, 4], [16.1, 39.1, 6], [16.2, 33.9, 2], [16.2, 42.6, 4], [16.6, 38.7, 10], [16.9, 45.7, 2], [23.8, 18.3, 2], [24.2, 35.6, 2], [24.3, 43.1, 6], [35.0, 70.6, 8], [44.8, 43.3, 6], [81.1, 33.1, 2], [306.5, 436.1, 8], [558.2, 794.4, 8]], "BEB_cross_section_Å²": {"10 eV": 0.098, "12 eV": 0.593, "15 eV": 2.68, "20 eV": 7.82, "30 eV": 16.0, "50 eV": 23.3, "70 eV": 25.3, "100 eV": 25.2, "200 eV": 20.6, "500 eV": 12.4, "1000 eV": 7.56}, "its_peak": {"eV": 82, "Å²": 25.5}, "BEB_rate_coefficient_for_Maxwellian_electrons_m³_per_s": {"kT = 2 eV": {"value": 4.4e-16, "with_the_methods'_highest_and_lowest_ionisation_energies": [4.4e-16, 6.2e-16]}, "kT = 3 eV": {"value": 3.9e-15, "with_the_methods'_highest_and_lowest_ionisation_energies": [3.9e-15, 4.7e-15]}, "kT = 5 eV": {"value": 2.8e-14, "with_the_methods'_highest_and_lowest_ionisation_energies": [2.8e-14, 3e-14]}, "kT = 10 eV": {"value": 1.6e-13, "with_the_methods'_highest_and_lowest_ionisation_energies": [1.6e-13, 1.6e-13]}}, "on_G₀W₀'s_levels": {"G₀W₀_levels_[binding_eV,kinetic_eV,electrons,make-up]": [[9.6, 49.5, 2, "60% O 2p"], [9.8, 57.5, 6, "76% O 2p"], [10.4, 50.7, 4, "64% O 2p"], [10.8, 47.4, 4, "54% O 2p"], [11.4, 27.1, 2, "46% P 3p"], [14.1, 22.1, 2, "47% H 1s, 35% P 3p"], [14.2, 18.6, 2, "49% H 1s, 41% P 3p"], [14.7, 45.8, 2, "43% O 2p, 30% C 2p"], [14.8, 32.4, 4, "46% C 2p, 26% H 1s"], [14.9, 37.7, 6, "44% C 2p, 29% O 2p"], [15.1, 37.3, 8, "38% C 2p, 32% O 2p"], [15.1, 44.7, 2, "42% O 2p, 30% C 2p"], [15.4, 47.3, 2, "50% O 2p, 25% C 2p"], [21.4, 11.7, 2, "54% P 3s, 37% H 1s"], [21.5, 44.9, 8, "35% C 2s, 32% H 1s"], [29.6, 70.7, 8, "63% O 2s"], [40.6, 43.0, 6, "94% Hf 5p", "DFT's"], [72.6, 33.6, 2, "97% Hf 5s", "DFT's"], [280.5, 435.6, 8, "99% C 1s", "DFT's"], [521.9, 793.8, 8, "100% O 1s", "DFT's"]], "BEB_cross_section_Å²": {"10 eV": 0.113, "12 eV": 1.48, "15 eV": 4.17, "20 eV": 10.8, "30 eV": 20.0, "50 eV": 27.8, "70 eV": 29.7, "100 eV": 29.1, "200 eV": 23.5, "500 eV": 14.0, "1000 eV": 8.51}, "its_peak": {"eV": 77, "Å²": 29.7}, "BEB_rate_coefficient_for_Maxwellian_electrons_m³_per_s": {"kT = 2 eV": 7.5e-16, "kT = 3 eV": 6.1e-15, "kT = 5 eV": 3.9e-14, "kT = 10 eV": 2e-13}, "agreement": "Its first level, at 9.57 eV, is 3% above ωB97M-V's vertical ionisation energy. Its peak is 17% above that on Hartree–Fock's levels, and its rate at kT = 3 eV is 55% above theirs."}, "in_ωB97M-V": {"dipole_moment_D": 1.9, "mean_polarisability_Å³": 20.9}, "atoms_in_ωB97X-D3(BJ)_Å": "Hf 0.000 0.000 0.000; C -1.034 2.298 -2.149; O -0.692 1.233 -1.321; H -1.545 3.095 -1.579; H -0.137 2.737 -2.622; H -1.715 1.966 -2.954; C 3.294 -0.201 -0.158; O 1.933 0.066 -0.252; H 3.850 0.692 0.182; H 3.708 -0.506 -1.137; H 3.499 -1.018 0.562; C -1.726 -2.099 -1.626; O -0.866 -1.676 -0.602; H -1.246 -2.884 -2.239; H -2.004 -1.265 -2.297; H -2.656 -2.522 -1.204; C -0.958 0.854 3.045; O -0.659 0.701 1.696; H -2.049 0.928 3.204; H -0.493 1.771 3.453; H -0.588 -0.003 3.642; P 0.771 -2.206 1.740; H 1.340 -3.304 1.061; H 1.616 -2.247 2.874; H -0.320 -2.895 2.312", "run_times": ["ωB97X-D3(BJ) relaxations of a neutral species, with its vibrations, and its single points in four functionals and with spin–orbit coupling, and its ions at that structure, its Hartree–Fock orbitals and its dipole in small fields, in PySCF (25 atoms): 2,032 s on 16 vCPUs (AMD EPYC).", "ωB97X-D3(BJ) single points of a neutral and its cation, with the neutral's Hartree–Fock orbitals and G0W0 levels, in PySCF (25 atoms): 395 s on 16 vCPUs (AMD EPYC)."]}